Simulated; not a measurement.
{"formula": "La2Sc3Pt4", "space_group": "P2_1/c", "property": "electric field gradients and quadrupole couplings", "method": {"name": "r²SCAN", "program": "dft", "known_error": "These runs use's own PAW data, which differ from the ground state's."}, "notes": ["The gradients are for atoms at rest. Vzz is the tensor's principal value of largest size. A coupling is the size of eQVzz/h, for the isotope's tabulated quadrupole moment Q (Stone, IAEA, INDC(NDS)-0833, 2021). A site's number counts its element's sites in the structure's order.", "Spin–orbit coupling is left out, which can move the gradients at and beside Pt. In our tests it moved some heavy elements' by next to nothing, and Bi's in Bi₂Se₃ by over half."], "caution": "Some of these results are doubtful; see the notes after them.", "values": {"sites": {"La": {"Vzz_1e21_V_per_m2": 9.23, "asymmetry": 0.17, "isotope": "139La", "quadrupole_coupling_size_MHz": 46.0, "highest_NQR_line_MHz": 9.83}, "Sc1": {"Vzz_1e21_V_per_m2": -3.3, "asymmetry": 0.54, "isotope": "45Sc", "quadrupole_coupling_size_MHz": 17.6, "highest_NQR_line_MHz": 3.65}, "Sc2": {"Vzz_1e21_V_per_m2": 1.19, "asymmetry": 0.89, "isotope": "45Sc", "quadrupole_coupling_size_MHz": 6.31, "highest_NQR_line_MHz": 1.24}, "Pt1": {"Vzz_1e21_V_per_m2": -19.4, "asymmetry": 1.0}, "Pt2": {"Vzz_1e21_V_per_m2": -24.3, "asymmetry": 0.99}}}, "structure": {"cell": {"a": 7.275, "b": 7.329, "c": 7.906, "beta": 110.31}, "sites": [["La", "4e", 0.3075, 0.1723, 0.419], ["Sc", "2a", 0, 0, 0], ["Sc", "4e", 0.2467, 0.6541, 0.2501], ["Pt", "4e", 0.0093, 0.6438, 0.8792], ["Pt", "4e", 0.4016, 0.5524, 0.6284]], "relaxed_in": "r²SCAN", "starting_structure": "a calculated one from the Alexandria database"}, "ground_state": {"method": "r²SCAN", "program": "dft", "energy_above_hull_meV_per_atom": 0, "magnetic_order": "none"}, "notes_on_the_results": {"notes": ["By Löwdin's projections in the DFT code, Pt1's d orbitals hold 9.03 electrons, and dxy + dx²−y² − (dxz + dyz)/2 − dz² is +0.02, with z along the axis of Vzz; Pt2's d orbitals hold 9.04 electrons, and dxy + dx²−y² − (dxz + dyz)/2 − dz² is +0.01, with z along the axis of Vzz. These counts move charge from anions to cations, so they compare only between sites with like neighbours, and to about 0.03 electron. A positive imbalance makes Vzz more positive, but uneven p orbitals, which aren't counted, often outweigh it.", "The gradient at Pt1 and Pt2 is what is left of large parts that cancel.", "At La, Sc1 and Sc2, a coarser mesh of k-points may change the gradient by up to a quarter, or by 0.04 × 10²¹ V/m² where it is small.", "We haven't compared a gradient at Pt1 and Pt2 with measurement, so the known error doesn't cover it.", "Where the asymmetry is near 1, Vzz's sign and axis say little."]}, "run_times": {"this_property": ["r²SCAN single point with electric field gradients (18 atoms, 490 k-points): 41 s on 16 vCPUs (Intel Xeon).", "r²SCAN single point with electric field gradients on a coarser k-mesh as a check (18 atoms, 240 k-points): 3.6 min on 4 vCPUs (Intel Xeon).", "r²SCAN single point (18 atoms, 240 k-points): 66 s on 16 vCPUs (Intel Xeon).", "Together these used 43 vCPU-minutes."]}}